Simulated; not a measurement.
{"step": "SiBr3CH3* → SiBr3* + CH3*", "face": "ZrSi₂(021)", "about": "Part of a network of reactions for the thermal atomic layer deposition of ZrSi2 on itself. The slab was cut from the crystal at rev-vdW-DF2's lattice (a = 3.698, b = 14.789, c = 3.674 Å), and is 8.9 Å thick, with its lowest 56% of atoms held and Si outermost. In rev-vdW-DF2 it had the lowest surface energy, by only 2.8%, of 36 endings of 9 low-index faces that aren't polar, each in its smallest cell, at chemical potentials midway between those of the film's equilibria with its two neighbouring solids. In rev-vdW-DF2's tests of this slab with Cl, CO and an adatom, a finer k-mesh than the energies' moved an energy of adsorption by up to 0.02 eV (1.3%), a wider cell (where the site was the same) by 0.03 eV (2.3%), and more held layers by 0.10 eV (7.1%), where the percentages are of those energies' mean size. By rev-vdW-DF2's static energies this ending would take up more Si even at the film's Si-poor limit, so a lone fragment here binds to a face that would probably be partly covered.", "method": "Plane-wave PAW DFT in our DFT code. rev-vdW-DF2 made the structures and vibrations, from starts that learned potentials proposed, and r²SCAN+rVV10, optB88-vdW and RPBE are single points on those structures. optB88-vdW is close kin to rev-vdW-DF2, so their agreement shows little, and RPBE has no dispersion, so it binds large fragments too weakly. A star marks what is adsorbed. Each fragment is alone in its cell on a clean face, where a film that grows is crowded and rough. Energies are electronic, with no zero-point energy unless they say so. The slab is Zr18Si36, with its lowest 30 atoms held, in a cell of 0.92 nm² by 27.5 Å, with a dipole correction. Its k-mesh is 2×2 shifted for structures and 3×3 for energies, which are extrapolated from a Gaussian smearing of 0.2 eV. Each energy had a search for lower electronic states. rev-vdW-DF2's also tested for a magnet, and the other methods have spin only where it found one. Wavenumbers are with the slab held still, so by the reduced mass the stretch of a bond to one of its atoms is too low, by up to about half where that atom is much the lighter. Reactants and products are each at their lowest found, and apart, from runs that aren't among those timed here. For a metal complex that any cycle doses, a whole silane, H2, O2, O3 and N2O, that is only among the forms in which it lands from the gas. Free molecules and solids were relaxed in rev-vdW-DF2 too, in cells and meshes of their own, and each method has one cutoff for them and the slab. Atoms count as bonded within 1.22 times the sum of their covalent radii plus 0.1 Å, and hollows of different stacking aren't told apart.", "search": "The learned potential PET-MAD began 36 scans and 80 guesses with the bonds half made, and refined the lowest. Another learned potential climbed from 32 copies of the lowest tops. DFT tried 2 of the lowest paths, and a lower one may exist. Moves between sites and conformers are taken to be faster than the step. One calculator jumped between all these structures, which is the likely cause of any warning on its trajectory's energy.", "known_errors": ["Against 15 barriers of small molecules on Ru, Rh, Ir and NiAl, derived from measurements (three are those of functionals that match molecular beams, one of them RPBE), the mean absolute error was 0.41 eV (46% of the mean size) in rev-vdW-DF2, 0.50 (55%) in r²SCAN+rVV10, 0.35 (39%) in optB88-vdW and 0.16 (18%) in RPBE. On average rev-vdW-DF2 put the 7 from the gas 0.56 eV (77%) too low, the 5 splittings on the surface 0.29 eV (31%) too low and the 3 recombinations 0.28 eV (22%) too high. In rev-vdW-DF2, 29 differences between them of over 0.2 eV (0.87 on average) were 58% off, and 86% had the right sign. So rev-vdW-DF2 missed our pass mark (0.2 eV and 25%, with differences under 50% off and 85% right in sign). RPBE met it. Trends between faces are barely tested. No measured case had a halogen, a precursor or a large ligand, or was on Mo or a silicide.", "A random 162 steps were searched again on PET-MAD alone, about three times as hard and from another seed. In rev-vdW-DF2 its top was over 0.1 eV lower (about 14% of a typical barrier) in 24, and that much higher in 11. Only 10 of the lower ones were converged saddles that lead to the products, and those were at most 0.5 eV lower.", "As a test of the program alone, VASP made r²SCAN+rVV10 single points on the same structures for 1099 steps of smaller fragments without spin. Its barriers differed from our DFT code's by a mean 0.004 eV (0.6% of their mean size), and by at most 0.03."], "outcome": "On the lowest proposed path DFT couldn't converge this step's saddle, so the barrier is only an estimate, which may be too high or too low. The top is no stationary point: DFT relaxed it with its reacting coordinates held where PET-MAD's path was highest, and with springs on any other bond within the adsorbate that was about to part. ", "reaction_energy_eV": {"rev-vdW-DF2": -1.18, "r²SCAN+rVV10": -1.32, "optB88-vdW": -1.1, "RPBE": -0.73, "range": "0.59 eV, 55% of their mean size (0.22 eV without RPBE)", "signs": "agree"}, "in_rev-vdW-DF2": {"apart": {"SiBr3CH3*": "no bond to the slab", "SiBr3*": "Br to 1 Zr; Si to 1 Si", "CH3*": "C to 1 Si and 1 Zr; H to 1 Zr"}, "at_the_top": {"bonds_to_the_slab_Å": {"C1–Si(s)": [1.98], "Si5–Si(s)": [2.46, 2.68], "Br6–Zr(s)": [2.78], "Br7–Zr(s)": [3.0]}, "own_bonds_Å": {"C1–H2": 1.11, "C1–H3": 1.1, "C1–H4": 1.11, "Si5–Br6": 2.74, "Si5–Br7": 2.49, "Si5–Br8": 2.31}, "bader_charge_e": -1.24, "bader_charges_e": {"C1": -0.66, "H2": 0.02, "H3": 0.01, "H4": 0.04, "Si5": 1.02, "Br6": -0.55, "Br7": -0.53, "Br8": -0.58}, "work_function_eV": {"clean": 4.95, "with_it": 5.21}, "d_band_centre_of_the_bonded_atoms_when_clean_eV": 1.3, "largest_move_of_a_slab_atom_Å": 0.15, "wavenumbers_cm-1": "68i 30 38 59 70 76 82 99 127 133 174 188 226 283 362 454 694 723 1243 1349 1379 2860 2912 2948"}}, "notes": ["SiBr3CH3* is taken as it lands from the gas, with no full bond from its Si to the slab. A form with one may be much lower, and may be the one in which it lands on another face.", "Past the top further bonds part, to give CH3* + SiBr2* + Br*, so the path doesn't end at the equation's products, and any backward rate follows only from detailed balance.", "In RPBE the reactant lies above the free molecule at this structure, so that method's rates here mean little."], "run_times": ["a search for a fragment's poses with the learned potential PET-MAD (62 atoms): 282 s on 16 vCPUs (AMD EPYC).", "a search for a step's saddles with the learned potential PET-MAD (62 atoms): 2,434 s on 16 vCPUs (AMD EPYC).", "rev-vdW-DF2 search for a saddle and its ends in our DFT code, with the learned potential PET-MAD choosing the steps (62 atoms): 2,682 s on 16 vCPUs (AMD EPYC).", "rev-vdW-DF2 relaxation of a slab in our DFT code (54 atoms): 18 s on 16 vCPUs (AMD EPYC).", "rev-vdW-DF2 single point on a slab in our DFT code, with a search for lower electronic states, 3 runs (54 to 62 atoms): 10 to 330 s each on 16 vCPUs (AMD EPYC, Intel Xeon).", "r²SCAN+rVV10 single point on a slab in our DFT code, with a search for lower electronic states, 2 runs (54 to 62 atoms): 68 to 227 s each on 16 vCPUs (Intel Xeon).", "optB88-vdW single point on a slab in our DFT code, with a search for lower electronic states, 2 runs (54 to 62 atoms): 26 to 75 s each on 16 vCPUs (AMD EPYC, Intel Xeon).", "RPBE single point on a slab in our DFT code, with a search for lower electronic states, 2 runs (54 to 62 atoms): 25 to 42 s each on 16 vCPUs (Intel Xeon).", "searches for saddles and their ends with a learned potential, and not DFT (62 atoms): 39 s on one shared H100.", "rev-vdW-DF2 force constants of an adsorbate by finite differences in our DFT code, 2 runs (62 atoms): 427 to 460 s each on 16 vCPUs (Intel Xeon)."]}